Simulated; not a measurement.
{"formula": "NaLiCd2Cl6", "space_group": "R3", "property": "electric field gradients and quadrupole couplings", "method": {"name": "r²SCAN", "program": "dft", "known_error": "In our tests on 74 crystals, 83 quadrupole couplings of various elements lay typically 10% from the measured ones, and within 25% four times in five, though small ones can be far off."}, "notes": ["The gradients are for atoms at rest. Vzz is the tensor's principal value of largest size. A coupling is the size of eQVzz/h, for the isotope's tabulated quadrupole moment Q (Stone, IAEA, INDC(NDS)-0833, 2021). A site's number counts its element's sites in the structure's order.", "The remaining notes are on the crystal's structure and ground state.", "The gap of a halide in r²SCAN is typically 25 to 35% too narrow, by our tests."], "structure": {"cell": {"a": 6.655, "c": 18.063}, "sites": [["Na", "3a", 0, 0, 0], ["Li", "3a", 0, 0, 0.494], ["Cd", "3a", 0, 0, 0.2983], ["Cd", "3a", 0, 0, 0.8027], ["Cl", "9b", 0.016, 0.3474, 0.5626], ["Cl", "9b", 0.0162, 0.7078, 0.3997]], "relaxed_in": "r²SCAN", "starting_structure": "a calculated one from the Alexandria database"}, "values": {"sites": {"Na": {"Vzz_1e21_V_per_m2": 0.22, "asymmetry": 0.0, "isotope": "23Na", "quadrupole_coupling_size_MHz": 0.564, "highest_NQR_line_MHz": 0.282}, "Li": {"Vzz_1e21_V_per_m2": 0.011, "asymmetry": 0.0, "isotope": "7Li", "quadrupole_coupling_size_MHz": 0.01, "highest_NQR_line_MHz": 0.005}, "Cd1": {"Vzz_1e21_V_per_m2": 0.55, "asymmetry": 0.0}, "Cd2": {"Vzz_1e21_V_per_m2": 1.39, "asymmetry": 0.0}, "Cl1": {"Vzz_1e21_V_per_m2": 8.96, "asymmetry": 0.6, "Vzz_axis": "at 68° to its shortest bond (to Li)", "isotope": "35Cl", "quadrupole_coupling_size_MHz": 17.7, "highest_NQR_line_MHz": 9.37}, "Cl2": {"Vzz_1e21_V_per_m2": 9.42, "asymmetry": 0.19, "Vzz_axis": "at 16° to its shortest bond (to Cd)", "isotope": "35Cl", "quadrupole_coupling_size_MHz": 18.6, "highest_NQR_line_MHz": 9.36}}}, "ground_state": {"method": "r²SCAN", "program": "dft", "energy_above_hull_meV_per_atom": 22, "magnetic_order": "none"}, "notes_on_the_results": {"notes": ["By Löwdin's projections, Cl1's p orbital along the axis of Vzz holds 1.83 electrons, and the two across it 1.94 each on average; Cl2's p orbital along the axis of Vzz holds 1.83 electrons, and the two across it 1.94 each on average. These counts move charge from anions to cations, so they compare only between sites with like neighbours, and to about 0.03 electron. In our tests an imbalance of under 0.2 electron followed the gradient poorly."]}, "run_times": {"this_property": ["r²SCAN single point with electric field gradients (10 atoms, 196 k-points): 19 s on 4 vCPUs (Intel Xeon).", "r²SCAN single point (10 atoms, 196 k-points): 31 s on 4 vCPUs (Intel Xeon).", "Together these used 3.3 vCPU-minutes."]}}